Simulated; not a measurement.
{"material": "amorphous SiO₂/largely crystalline HfO₂ with an oxide layer of 75% Ba and 25% Ge", "family": "dipole layers between amorphous silica and largely crystalline hafnia", "design": {"dopant": "Ba", "codopant": "Ge", "share": 25}, "added_cations_1e14_per_cm2": {"Ba": 5.44, "Ge": 1.81}, "method": "Learned potentials made this structure. NEP89 quenched the two films, and PET-MAD relaxed them, and then, with every mass set to 25 u, melted the middle of the stack at 5000 K, held it at 3200 K for 4.5 ps, cooled it to 1400 K in 9 ps and then to 100 K, and relaxed it. r²SCAN at 500 eV (PAW, Γ point, dipole correction) then relaxed it for up to 12 steps, towards 0.12 eV/Å. Atoms tagged 0 stayed where the potentials put them, and those tagged 2 moved as one body. The undoped stacks' and crystalline oxides' values were calculated beforehand in the DFT code, with the same PAW files. A threshold shift is the vacuum step of a blank, which is the same stack with a layer of HfO₂, less this stack's.", "check_against_measurements": "This method missed its check: for six elements, differences between mean shifts were 0.32 V off, where 0.25 was allowed and predicting no change gives 0.44. That supports a large change's direction, and not its size. The other quantities are unchecked. No measured shift was compared for Ba. No measured shift was compared for Ge.", "limits": "There is no silicon channel, gate metal or fixed charge, and the layer was put at the interface by hand. The potentials have no explicit long-range electrostatics. PET-MAD's energies favour large dipoles more than r²SCAN's do, so it probably exaggerates differences between layers. The slab's free faces can set its gap. The melt's height is fixed by an assumed volume for each oxide, which the added thickness mostly repeats.", "note": "This is one small glass. Its step scatters from glass to glass by 0.6 to 1.2 V, depending on the layer, so only the mean of many is a prediction. A state's shares are as the DFT code divides it among the atoms, and another division would give other shares.", "zero_of_the_shifts": "The blank only adds HfO₂ to HfO₂, which should shift nothing, yet its vacuum step lies 0.26 ± 0.05 V from that of the stack with no layer, for an unknown cause. So the zero of these shifts is unsure by about that much, and those from the blank were mostly more negative than the measured ones.", "threshold_shift_of_all_cells_V": {"mean": -1.152, "standard_error": 0.093, "cells": 126, "mean_from_the_stack_with_no_layer": -0.889}, "r2SCAN": {"vacuum_step_hafnia_less_silica_eV": -2.421, "slab_gap_eV": 2.76, "highest_filled_state_shares": {"Si": 0.05, "O": 0.94, "Hf": 0.0, "Ba": 0.01, "Ge": 0.0}, "lowest_empty_state_shares": {"Si": 0.0, "O": 0.41, "Hf": 0.59, "Ba": 0.0, "Ge": 0.0}, "threshold_shift_V": 0.019, "largest_force_left_eV_per_angstrom": 0.265, "dopants": {"Ba": {"effective_coordination_number": 5.89, "oxygen_bond_angstrom": 2.74, "share_of_its_oxygens_on_Si": 0.6, "share_of_its_oxygens_on_Hf": 0.43}, "Ge": {"effective_coordination_number": 3.9, "oxygen_bond_angstrom": 1.759, "share_of_its_oxygens_on_Si": 0.43, "share_of_its_oxygens_on_Hf": 0.14}}, "Si_O_Si_bridges": 41, "oxygens_on_one_Si": 14, "O_O_bonds": 0}, "structure_from_the_learned_potentials": {"cell_angstrom": [10.5, 10.5, 30.0], "elements": "Si O O O O O Si Si Si O O Si O O O O Si O Si O O Si Si O O O Si O O Si O O Si Si O Si O Si O O Si Si Si O O O O O Si O O O O O O O O O Si O O O Si O Si O Si O O O Si O Hf Hf Hf O O O O O O O O O O O O Hf Hf Hf O O Hf Hf Hf O Hf Hf O Hf Hf O O O O O Hf O O O Hf Hf O Hf O O O Hf O Hf O O O O O O O O Hf O O O O O O Hf Hf Hf O Hf O O O O Ba O O O Ba O Ge Ba O Ge O O O Ba O Ba Ba O", "tags": "111000101110100101011000000101000111100011001001010100101011011010010101222211222112211111121122212121211122111121112212211112222212212122211122111111111111111111", "positions_angstrom": [[9.414, 8.127, 13.39], [8.986, 5.237, 10.063], [5.428, 9.832, 10.453], [1.648, 9.165, 5.85], [3.771, 7.743, 5.472], [7.476, 1.032, 6.113], [4.287, 2.746, 12.906], [8.667, 5.42, 8.527], [5.975, 2.26, 15.405], [3.359, 1.473, 13.35], [6.563, 4.011, 10.852], [5.131, 8.196, 6.26], [1.131, 0.161, 13.034], [7.151, 5.95, 8.407], [3.136, 3.356, 7.416], [7.981, 9.579, 9.896], [9.757, 3.975, 6.504], [7.91, 7.733, 13.75], [4.71, 3.02, 7.388], [5.012, 2.093, 11.608], [2.013, 4.106, 9.768], [0.182, 9.459, 6.466], [2.316, 7.725, 6.169], [6.136, 0.165, 8.136], [9.752, 8.157, 6.129], [8.655, 4.036, 7.693], [6.038, 0.501, 6.576], [3.059, 10.087, 11.406], [9.465, 2.635, 5.699], [2.017, 3.692, 11.368], [4.958, 1.707, 6.45], [1.26, 6.576, 5.75], [10.224, 6.617, 6.314], [4.223, 8.945, 11.134], [4.049, 8.907, 15.587], [5.876, 2.699, 10.349], [7.337, 1.573, 15.005], [5.891, 5.716, 7.418], [1.317, 1.88, 8.717], [0.708, 3.971, 7.221], [6.644, 10.478, 9.633], [2.601, 8.685, 16.243], [0.189, 0.71, 8.876], [9.818, 6.382, 7.886], [8.33, 0.37, 12.203], [0.458, 9.828, 8.042], [9.933, 0.17, 5.751], [6.976, 1.501, 10.113], [9.016, 1.282, 6.467], [0.152, 4.353, 14.938], [6.062, 6.858, 6.244], [1.799, 2.065, 11.392], [9.345, 1.273, 8.088], [4.539, 5.926, 8.309], [3.637, 7.799, 10.106], [2.402, 7.455, 7.779], [9.558, 8.555, 11.791], [9.585, 5.311, 5.576], [2.376, 0.784, 12.239], [3.36, 3.964, 12.288], [4.741, 8.423, 7.83], [5.22, 3.178, 14.176], [0.559, 10.425, 14.506], [5.104, 2.772, 8.932], [9.042, 9.966, 11.129], [5.697, 9.625, 5.753], [1.774, 3.389, 8.286], [0.782, 4.437, 12.115], [5.662, 4.224, 6.818], [4.882, 8.217, 12.362], [3.788, 7.325, 8.586], [10.273, 0.332, 10.388], [4.321, 4.593, 24.088], [7.821, 9.846, 24.106], [6.07, 1.929, 22.991], [7.821, 0.814, 22.713], [2.569, 4.369, 20.367], [6.238, 9.246, 17.493], [6.072, 8.551, 24.475], [4.322, 3.34, 22.503], [7.824, 8.595, 22.52], [8.238, 8.986, 19.441], [2.247, 7.279, 16.915], [6.068, 5.74, 24.52], [6.067, 0.494, 24.527], [6.004, 6.502, 17.107], [7.597, 3.657, 19.48], [2.307, 7.938, 19.05], [4.295, 0.295, 20.548], [6.248, 7.551, 18.656], [5.827, 9.494, 20.315], [4.321, 0.813, 22.706], [0.928, 5.306, 20.663], [9.421, 2.5, 19.098], [4.32, 9.847, 24.103], [0.82, 0.814, 22.706], [0.82, 4.594, 24.093], [7.99, 5.281, 20.594], [4.323, 8.593, 22.519], [7.576, 0.011, 20.489], [7.819, 4.593, 24.091], [2.505, 6.874, 20.931], [2.57, 0.497, 24.524], [0.007, 6.91, 13.664], [6.045, 1.606, 20.858], [2.574, 1.466, 20.94], [2.572, 7.183, 23.0], [9.567, 3.301, 24.466], [9.676, 3.077, 17.181], [2.12, 3.126, 16.471], [6.0, 2.656, 18.821], [4.181, 5.536, 20.504], [9.574, 8.553, 24.476], [9.619, 7.613, 18.882], [9.878, 4.106, 20.245], [0.525, 9.032, 19.342], [7.821, 6.068, 22.708], [9.57, 1.932, 22.995], [4.226, 7.021, 19.073], [9.572, 7.184, 23.001], [2.572, 5.742, 24.521], [4.628, 1.066, 18.682], [9.507, 1.113, 20.881], [9.556, 6.627, 20.948], [6.162, 6.305, 20.833], [2.572, 3.302, 24.458], [0.816, 3.341, 22.509], [9.572, 0.496, 24.528], [2.571, 1.93, 22.989], [7.82, 3.341, 22.506], [0.858, 6.394, 18.977], [9.57, 5.742, 24.521], [0.822, 6.066, 22.707], [2.782, 9.54, 20.265], [0.821, 8.592, 22.519], [0.99, 0.281, 20.38], [0.821, 9.848, 24.102], [6.071, 7.184, 22.999], [6.069, 3.299, 24.46], [4.65, 10.254, 17.059], [7.962, 6.314, 18.904], [4.91, 4.215, 19.203], [4.322, 6.066, 22.702], [2.571, 8.554, 24.473], [8.116, 5.747, 15.953], [1.488, 9.506, 15.432], [2.838, 9.535, 17.684], [0.536, 1.348, 18.839], [8.644, 10.319, 16.728], [9.282, 7.798, 17.019], [10.292, 5.164, 13.42], [3.74, 5.034, 16.76], [0.129, 1.301, 15.251], [0.513, 2.939, 16.009], [7.753, 1.203, 18.821], [9.754, 9.463, 14.314], [8.638, 4.855, 13.102], [6.293, 9.922, 13.602], [4.915, 1.047, 15.643], [7.069, 6.394, 11.458], [8.94, 2.934, 11.356], [6.006, 3.13, 16.802]]}, "structure_after_r2SCAN": {"cell_angstrom": [10.5, 10.5, 30.0], "elements": "Si O O O O O Si Si Si O O Si O O O O Si O Si O O Si Si O O O Si O O Si O O Si Si O Si O Si O O Si Si Si O O O O O Si O O O O O O O O O Si O O O Si O Si O Si O O O Si O Hf Hf Hf O O O O O O O O O O O O Hf Hf Hf O O Hf Hf Hf O Hf Hf O Hf Hf O O O O O Hf O O O Hf Hf O Hf O O O Hf O Hf O O O O O O O O Hf O O O O O O Hf Hf Hf O Hf O O O O Ba O O O Ba O Ge Ba O Ge O O O Ba O Ba Ba O", "tags": "111000101110100101011000000101000111100011001001010100101011011010010101222211222112211111121122212121211122111121112212211112222212212122211122111111111111111111", "positions_angstrom": [[9.516, 8.218, 13.366], [8.972, 5.243, 10.069], [5.45, 9.794, 10.481], [1.648, 9.165, 5.85], [3.771, 7.743, 5.472], [7.476, 1.032, 6.113], [4.257, 2.817, 12.83], [8.667, 5.42, 8.527], [6.292, 2.632, 15.132], [3.327, 1.555, 13.325], [6.561, 3.999, 10.913], [5.131, 8.196, 6.26], [1.021, 0.404, 12.867], [7.151, 5.95, 8.407], [3.136, 3.356, 7.416], [7.985, 9.568, 9.879], [9.757, 3.975, 6.504], [8.021, 7.809, 13.747], [4.71, 3.02, 7.388], [4.986, 2.097, 11.576], [2.035, 4.194, 9.696], [0.182, 9.459, 6.466], [2.316, 7.725, 6.169], [6.136, 0.165, 8.136], [9.752, 8.157, 6.129], [8.655, 4.036, 7.693], [6.038, 0.501, 6.576], [3.045, 10.139, 11.38], [9.465, 2.635, 5.699], [2.033, 3.779, 11.275], [4.958, 1.707, 6.45], [1.26, 6.576, 5.75], [10.224, 6.617, 6.314], [4.182, 8.96, 11.127], [4.32, 9.215, 15.404], [5.892, 2.704, 10.338], [7.719, 2.441, 14.497], [5.891, 5.716, 7.418], [1.317, 1.88, 8.717], [0.708, 3.971, 7.221], [6.642, 10.476, 9.634], [2.84, 8.945, 15.978], [0.189, 0.71, 8.876], [9.818, 6.382, 7.886], [8.315, 0.275, 12.216], [0.458, 9.828, 8.042], [9.933, 0.17, 5.751], [6.98, 1.488, 10.145], [9.016, 1.282, 6.467], [0.508, 4.464, 14.779], [6.062, 6.858, 6.244], [1.886, 2.154, 11.27], [9.345, 1.273, 8.088], [4.539, 5.926, 8.309], [3.619, 7.818, 10.098], [2.402, 7.455, 7.779], [9.639, 8.572, 11.753], [9.585, 5.311, 5.576], [2.378, 0.882, 12.155], [3.366, 4.051, 12.204], [4.741, 8.423, 7.83], [5.156, 3.328, 14.086], [0.64, 10.554, 14.374], [5.104, 2.772, 8.932], [9.058, 9.954, 11.09], [5.697, 9.625, 5.753], [1.774, 3.389, 8.286], [0.787, 4.514, 11.994], [5.662, 4.224, 6.818], [4.754, 8.234, 12.401], [3.788, 7.325, 8.586], [10.263, 0.357, 10.388], [4.411, 5.05, 23.87], [7.911, 10.303, 23.889], [6.161, 2.386, 22.774], [7.911, 1.271, 22.496], [2.616, 4.734, 20.194], [6.268, 9.446, 17.504], [6.163, 9.008, 24.258], [4.412, 3.797, 22.286], [7.915, 9.052, 22.303], [8.547, 9.536, 19.345], [2.475, 7.556, 16.678], [6.159, 6.198, 24.303], [6.158, 0.952, 24.31], [6.084, 6.631, 16.755], [7.714, 4.086, 19.209], [2.43, 8.296, 18.784], [4.416, 0.716, 20.352], [6.251, 7.612, 18.322], [5.992, 9.994, 20.338], [4.411, 1.27, 22.488], [1.007, 5.745, 20.449], [9.529, 2.876, 18.908], [4.411, 10.305, 23.886], [0.911, 1.271, 22.489], [0.911, 5.052, 23.876], [8.105, 5.653, 20.4], [4.414, 9.05, 22.302], [7.711, 0.459, 20.33], [7.91, 5.05, 23.874], [2.606, 7.274, 20.71], [2.661, 0.954, 24.306], [0.152, 7.039, 13.642], [6.123, 2.129, 20.64], [2.67, 1.846, 20.739], [2.663, 7.64, 22.783], [9.658, 3.758, 24.249], [9.84, 3.379, 16.982], [2.32, 3.145, 16.363], [6.126, 3.038, 18.608], [4.245, 5.839, 20.323], [9.664, 9.011, 24.259], [9.707, 8.054, 18.698], [9.977, 4.517, 20.026], [0.707, 9.391, 19.134], [7.912, 6.526, 22.49], [9.66, 2.389, 22.778], [4.29, 7.254, 18.826], [9.663, 7.642, 22.784], [2.663, 6.199, 24.304], [4.782, 1.409, 18.453], [9.624, 1.607, 20.696], [9.649, 7.033, 20.742], [6.242, 6.597, 20.603], [2.662, 3.759, 24.241], [0.907, 3.798, 22.292], [9.662, 0.954, 24.31], [2.661, 2.388, 22.772], [7.911, 3.799, 22.289], [0.941, 6.793, 18.741], [9.661, 6.199, 24.304], [0.913, 6.523, 22.49], [2.966, 9.937, 19.956], [0.912, 9.049, 22.302], [1.114, 0.646, 20.164], [0.911, 10.305, 23.885], [6.162, 7.641, 22.782], [6.16, 3.756, 24.243], [4.836, 10.575, 16.901], [8.071, 6.702, 18.707], [4.985, 4.566, 18.977], [4.413, 6.524, 22.485], [2.661, 9.011, 24.256], [8.349, 5.857, 15.836], [1.78, 9.652, 15.024], [2.961, 9.863, 17.379], [0.636, 1.689, 18.64], [8.582, 10.664, 16.488], [9.308, 8.228, 16.855], [10.448, 5.302, 13.337], [3.797, 5.203, 16.473], [0.245, 1.386, 15.226], [0.707, 3.053, 15.888], [7.854, 1.612, 18.609], [9.859, 9.56, 14.282], [8.763, 5.061, 13.184], [6.262, 9.816, 13.519], [5.725, 1.12, 15.497], [7.181, 6.396, 11.398], [8.783, 2.826, 11.855], [6.173, 3.433, 16.569]]}, "run_times": ["melt and quench of 2 cells with the learned potential PET-MAD, 64 runs (162 atoms): 2,371 to 5,927 s each on 4 vCPUs (AMD EPYC, Intel Xeon).", "r²SCAN relaxation, 126 runs (162 atoms): 121 to 983 s each on 16 vCPUs (AMD EPYC, Intel Xeon).", "HSE06 single point, 4 runs (162 atoms): 377 to 1,024 s each on 16 vCPUs (AMD EPYC, Intel Xeon).", "r²SCAN relaxation (162 atoms): 635 s on 16 vCPUs (AMD EPYC)."]}